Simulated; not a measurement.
{"material": "amorphous Sc₂Zr₂O₇ on monolayer WSe₂", "family": "amorphous insulators on monolayer channels", "design": {"channel": "WSe2", "host": "Sc", "guest": "Zr", "share": 0.5, "nitrogen": 0}, "what": "one cell of amorphous Sc₂Zr₂O₇", "formula": "Sc18Zr18O63", "method": "Quenched from the melt with the learned potential PET-MAD, which also gave the vibrations, and relaxed with its cell in r²SCAN (our DFT code). The gap with vibrations is from one snapshot, so its difference from the gap at rest is noisy. A gap is at Γ. It passes over one filled level for every 20 anions, and up to as many empty ones that are spread over fewer than ten atoms. The optical permittivity is from r²SCAN in VASP.", "check_against_measurements": {"summary": "This method failed its check, against 20 barriers for holes by photoemission on MoS₂ and WS₂ of one or more layers. A change of insulator was 1.31 eV off (root mean square), where 0.5 was allowed and predicting no change gives 1.28. The values were 1.0 eV off, and the worst, one each of TiO₂ and ZnO, 2.5 eV. Three changes of channel on silica were 0.95 eV off, against 0.57. Six conduction edges by internal photoemission were from 0.4 eV too low to 1.4 eV too high. These figures are from before hydrogen was tethered to the anions in the melt. The channel's gap, which the barrier for electrons subtracts, is unchecked, as are the density, the permittivity and the bonds.", "properties": {}}, "caveats": ["By our own rule, a cell is partly crystallised if its cations' strongest Bragg peak is over half a perfect crystal's. Glassy ones have 0.15 to 0.4 of it, and some lie between.", "The hybrid's gaps of these glasses can miss those of real films by about 2 eV either way. Silica's is 9.9 eV against a measured 8.9 (Afanas'ev and Stesmans, 2000)."], "quench_ps": 13.8, "partly_crystallised": false, "density_g_cm3": 4.469, "optical_permittivity_zz": 4.244, "gap_ev": {"r2scan": 4.29, "hse06": 5.436, "dielectric_dependent_pbe0": 6.063, "dielectric_dependent_pbe0_with_vibrations": 5.808}, "cations": {"Sc": {"anions_around": 5.889, "median_bond_angstrom": 2.126}, "Zr": {"anions_around": 6.167, "median_bond_angstrom": 2.107}}, "largest_force_left_ev_angstrom": 0.042, "structure_from_learned_potential": {"lattice_angstrom": [[10.844, 0.0, 0.0], [0.0, 10.844, 0.0], [0.0, 0.0, 10.844]], "sites_fractional": [["O", 0.2328, 0.318, 0.7703], ["Sc", 0.5432, 0.7742, 0.4989], ["Sc", 0.143, 0.552, 0.2916], ["Sc", 0.1583, 0.4781, 0.8404], ["O", 0.1037, 0.6098, 0.7202], ["O", 0.5758, 0.9165, 0.6355], ["O", 0.8236, 0.3473, 0.2641], ["Sc", 0.9449, 0.7515, 0.7355], ["Sc", 0.6935, 0.7998, 0.2506], ["Zr", 0.448, 0.5343, 0.2843], ["O", 0.219, 0.0574, 0.8939], ["O", 0.817, 0.6636, 0.3585], ["Sc", 0.1515, 0.0569, 0.0768], ["Zr", 0.392, 0.4484, 0.6001], ["O", 0.0757, 0.6704, 0.445], ["O", 0.0988, 0.9058, 0.3841], ["O", 0.8688, 0.8637, 0.5702], ["O", 0.8204, 0.4385, 0.0448], ["Zr", 0.1803, 0.2573, 0.592], ["O", 0.767, 0.9918, 0.0684], ["Zr", 0.3649, 0.9265, 0.9234], ["Sc", 0.2076, 0.0476, 0.3861], ["O", 0.5919, 0.15, 0.5628], ["O", 0.2742, 0.867, 0.089], ["O", 0.6424, 0.2207, 0.9406], ["Zr", 0.7039, 0.4948, 0.6202], ["O", 0.7525, 0.3859, 0.4852], ["Zr", 0.9179, 0.2409, 0.7581], ["O", 0.5041, 0.4906, 0.4593], ["Sc", 0.728, 0.0129, 0.5404], ["O", 0.3472, 0.9255, 0.7315], ["O", 0.7805, 0.1177, 0.7134], ["Zr", 0.9327, 0.8064, 0.4122], ["O", 0.3677, 0.7021, 0.5667], ["O", 0.81, 0.1418, 0.4089], ["O", 0.0515, 0.4191, 0.1723], ["O", 0.1134, 0.2239, 0.4064], ["Sc", 0.7942, 0.6173, 0.9594], ["O", 0.5498, 0.8998, 0.1611], ["O", 0.1965, 0.8173, 0.8706], ["O", 0.5611, 0.9439, 0.9012], ["O", 0.437, 0.6361, 0.1202], ["Zr", 0.1508, 0.9776, 0.7308], ["O", 0.4402, 0.7389, 0.8633], ["O", 0.7683, 0.6655, 0.1279], ["O", 0.9893, 0.4719, 0.3854], ["Sc", 0.1836, 0.2838, 0.2281], ["O", 0.3388, 0.5391, 0.7694], ["O", 0.0275, 0.9167, 0.0479], ["Sc", 0.401, 0.8112, 0.2198], ["O", 0.579, 0.4136, 0.2169], ["O", 0.4367, 0.3787, 0.9852], ["Zr", 0.6005, 0.8047, 0.7801], ["O", 0.9896, 0.3421, 0.5985], ["O", 0.6591, 0.8916, 0.4149], ["O", 0.6167, 0.539, 0.9381], ["O", 0.3539, 0.9075, 0.3888], ["O", 0.9948, 0.1573, 0.17], ["O", 0.2482, 0.1112, 0.2249], ["Sc", 0.8909, 0.9725, 0.9379], ["O", 0.2054, 0.4528, 0.5457], ["O", 0.244, 0.0688, 0.5708], ["O", 0.0022, 0.3796, 0.8713], ["O", 0.1724, 0.2543, 0.0362], ["O", 0.223, 0.5836, 0.9822], ["Zr", 0.8738, 0.5356, 0.2305], ["Zr", 0.1083, 0.744, 0.0269], ["Zr", 0.4169, 0.5658, 0.9517], ["Zr", 0.5911, 0.0562, 0.0611], ["O", 0.9817, 0.9209, 0.789], ["Sc", 0.3278, 0.2282, 0.9112], ["Zr", 0.9759, 0.3074, 0.043], ["O", 0.5367, 0.7042, 0.3247], ["Sc", 0.8346, 0.0778, 0.2275], ["O", 0.4087, 0.0889, 0.0222], ["Sc", 0.9262, 0.2944, 0.4177], ["O", 0.4508, 0.1615, 0.7746], ["Sc", 0.6661, 0.2899, 0.3463], ["O", 0.6561, 0.1682, 0.2004], ["O", 0.3646, 0.2711, 0.5528], ["Sc", 0.4295, 0.0669, 0.62], ["O", 0.7702, 0.3645, 0.7464], ["O", 0.0584, 0.1386, 0.6872], ["O", 0.2882, 0.6707, 0.3128], ["O", 0.6149, 0.6671, 0.6388], ["O", 0.9285, 0.1561, 0.9284], ["O", 0.8562, 0.9036, 0.2784], ["Zr", 0.6244, 0.2285, 0.7382], ["O", 0.146, 0.82, 0.6266], ["O", 0.5505, 0.3995, 0.6914], ["O", 0.0303, 0.6558, 0.1863], ["Zr", 0.6277, 0.378, 0.0359], ["Zr", 0.0284, 0.5263, 0.5662], ["Sc", 0.2792, 0.7194, 0.7344], ["O", 0.972, 0.6764, 0.9211], ["O", 0.7709, 0.7726, 0.8408], ["O", 0.8686, 0.5924, 0.6442], ["O", 0.2905, 0.428, 0.2715], ["Zr", 0.2336, 0.7805, 0.461]]}, "structure_after_r2scan": {"lattice_angstrom": [[10.865, 0.097, 0.118], [0.097, 10.614, 0.01], [0.118, 0.01, 11.148]], "sites_fractional": [["O", 0.2268, 0.3097, 0.7774], ["Sc", 0.5342, 0.788, 0.4852], ["Sc", 0.1392, 0.5595, 0.2848], ["Sc", 0.161, 0.4778, 0.8409], ["O", 0.1006, 0.606, 0.7229], ["O", 0.5808, 0.9215, 0.6282], ["O", 0.7968, 0.3828, 0.2927], ["Sc", 0.9503, 0.7335, 0.7583], ["Sc", 0.6992, 0.8015, 0.2494], ["Zr", 0.4378, 0.5279, 0.281], ["O", 0.2266, 0.053, 0.8859], ["O", 0.8234, 0.6742, 0.3529], ["Sc", 0.1958, 0.0474, 0.0784], ["Zr", 0.3967, 0.4515, 0.5955], ["O", 0.0787, 0.6708, 0.4409], ["O", 0.111, 0.9072, 0.3829], ["O", 0.8708, 0.8965, 0.5453], ["O", 0.8146, 0.4226, 0.0541], ["Zr", 0.1767, 0.2553, 0.5997], ["O", 0.771, 0.984, 0.0636], ["Zr", 0.3715, 0.9176, 0.9092], ["Sc", 0.2164, 0.0503, 0.3963], ["O", 0.5879, 0.1625, 0.5658], ["O", 0.2856, 0.8592, 0.0787], ["O", 0.6369, 0.2095, 0.9298], ["Zr", 0.716, 0.5085, 0.6367], ["O", 0.7505, 0.3869, 0.5102], ["Zr", 0.9159, 0.2498, 0.763], ["O", 0.5025, 0.4531, 0.4404], ["Sc", 0.7244, 0.0213, 0.5292], ["O", 0.3547, 0.914, 0.7243], ["O", 0.7829, 0.136, 0.7019], ["Zr", 0.9389, 0.8196, 0.4024], ["O", 0.3636, 0.6722, 0.5585], ["O", 0.7848, 0.157, 0.3977], ["O", 0.0424, 0.4353, 0.164], ["O", 0.1109, 0.218, 0.4177], ["Sc", 0.7868, 0.5981, 0.9642], ["O", 0.5546, 0.8986, 0.1604], ["O", 0.199, 0.8116, 0.8639], ["O", 0.5664, 0.9351, 0.8939], ["O", 0.4334, 0.6317, 0.1182], ["Zr", 0.1501, 0.9717, 0.7332], ["O", 0.4476, 0.729, 0.8528], ["O", 0.7681, 0.6631, 0.1265], ["O", 0.9999, 0.4639, 0.3835], ["Sc", 0.1617, 0.2811, 0.2385], ["O", 0.3398, 0.5315, 0.7722], ["O", 0.0509, 0.931, 0.0526], ["Sc", 0.4073, 0.8047, 0.2132], ["O", 0.5624, 0.4053, 0.2148], ["O", 0.4342, 0.3683, 0.9837], ["Zr", 0.6022, 0.7989, 0.765], ["O", 0.9857, 0.344, 0.6005], ["O", 0.6517, 0.9, 0.4056], ["O", 0.6142, 0.5269, 0.9533], ["O", 0.3679, 0.9, 0.4038], ["O", 0.9717, 0.1914, 0.1947], ["O", 0.25, 0.113, 0.2355], ["Sc", 0.9124, 0.9786, 0.9518], ["O", 0.2077, 0.4504, 0.5572], ["O", 0.2433, 0.0659, 0.5785], ["O", 0.0002, 0.3898, 0.8741], ["O", 0.1697, 0.2441, 0.0453], ["O", 0.2241, 0.5809, 0.9825], ["Zr", 0.873, 0.5396, 0.2292], ["Zr", 0.1149, 0.7428, 0.029], ["Zr", 0.4214, 0.5574, 0.9526], ["Zr", 0.5951, 0.0477, 0.0469], ["O", 0.9763, 0.9141, 0.7934], ["Sc", 0.3301, 0.2257, 0.9072], ["Zr", 0.9821, 0.3092, 0.04], ["O", 0.5368, 0.6978, 0.3218], ["Sc", 0.8196, 0.0926, 0.2236], ["O", 0.402, 0.0765, 0.0218], ["Sc", 0.9132, 0.2982, 0.4226], ["O", 0.4543, 0.1577, 0.7775], ["Sc", 0.6453, 0.3177, 0.3731], ["O", 0.656, 0.184, 0.1673], ["O", 0.3629, 0.2672, 0.5653], ["Sc", 0.4314, 0.073, 0.6225], ["O", 0.7688, 0.3818, 0.7668], ["O", 0.0578, 0.139, 0.7001], ["O", 0.2878, 0.6732, 0.3082], ["O", 0.6064, 0.6684, 0.6212], ["O", 0.9216, 0.164, 0.9313], ["O", 0.8556, 0.9153, 0.2742], ["Zr", 0.6238, 0.2376, 0.7379], ["O", 0.1541, 0.8167, 0.6246], ["O", 0.5519, 0.4101, 0.6881], ["O", 0.0379, 0.6781, 0.1876], ["Zr", 0.6273, 0.3547, 0.0478], ["Zr", 0.0349, 0.5281, 0.5602], ["Sc", 0.2845, 0.7122, 0.7293], ["O", 0.968, 0.6824, 0.9347], ["O", 0.7607, 0.7254, 0.821], ["O", 0.8783, 0.6068, 0.6317], ["O", 0.2772, 0.4243, 0.2722], ["Zr", 0.2372, 0.775, 0.4616]]}, "run_times": ["r²SCAN and HSE06 on the channel in our DFT code, 2 runs (3 to 12 atoms): 24 to 45 s each on 16 vCPUs (AMD EPYC, Intel Xeon).", "melt, quench and vibrations of the glass with PET-MAD, 6 runs (99 atoms): 992 to 1,340 s each on 4 vCPUs (Intel Xeon).", "r²SCAN relaxation of the glass in our DFT code, 6 runs (99 atoms): 78 to 622 s each on 16 vCPUs (AMD EPYC, Intel Xeon).", "levels of the glass in our DFT code, once with HSE06 and twice with dielectric-dependent PBE0, 6 runs (99 atoms): 232 to 508 s each on 16 vCPUs (AMD EPYC, Intel Xeon).", "melt and quench of the film with PET-MAD, 16 runs (133 atoms): 1,274 to 2,651 s each on 4 vCPUs (AMD EPYC, Intel Xeon).", "relaxation of the sheet on the film with PET-MAD and D3, 16 runs (169 atoms): 392 to 756 s each on 4 vCPUs (AMD EPYC, Intel Xeon).", "r²SCAN+rVV10 relaxation of the stack in our DFT code, 16 runs (169 atoms): 79 to 287 s each on 16 vCPUs (AMD EPYC, Intel Xeon)."]}